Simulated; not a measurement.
{"formula": "Y3BiO7", "space_group": "P-1", "property": "point defect", "of": {"defect": "Cl on O's site", "site": ["O", "2i", 0.0672, 0.6517, 0.6206]}, "method": {"name": "r²SCAN supercell at one k-point, searched from several starting structures in PBEsol, relaxed in VASP, given its energies by single points in our DFT code, corrected for its size, and set against HSE06's band edges", "program": "VASP 6.6.1 for the supercells' structures, with our DFT code for their energies, our DFT code for the band edges and the permittivity, and pydefect 0.10.1 for the correction", "known_error": "Twenty donors' levels were 0.15 eV from measured ones on average, but the seven deeper than 0.1 eV were 0.4 off and the worst 1.4; formation energies were 0.5 eV off for Schottky and Frenkel pairs, nearly all in halides, and a like calculation of neutral oxygen vacancies was 0.8 eV off. All those tests but the oxygen vacancies' had VASP's energies for the supercells, and not our DFT code's. The cells weren't relaxed again in our DFT code, which would usually change the energies only slightly. A capture's relaxation and emission peak are more sensitive to that."}, "notes": ["Only the nearest neighbours are listed, so longer bonds may be left out. In such a compound of Bi, HSE06's gap may be too wide as well as too narrow, and the levels' depths err with it. The edges' error also passes into the formation energies of charged states, and of those with a shallow or localised carrier.", "The remaining notes are on the crystal's structure and ground state.", "The gap in r²SCAN is typically 20 to 30% too narrow, by our tests."], "caution": "Some of these results are doubtful; see the notes after them.", "values": {"host_band_gap_eV": 3.05, "stable_charges": [1, -1], "transition_levels": [{"charges": "+1/-1", "above_valence_band_eV": 1.93, "below_conduction_band_eV": 1.12}], "formation_energy_with_fermi_level_at_valence_band_top_eV": {"+1": 0.86, "0": 2.93, "-1": 4.72}, "formation_energy_with_fermi_level_in_mid_gap_eV": 2.39, "growth_for_these_energies": {"chemical_potentials_from_elements_at_0_K_eV": {"Cl": -1.89, "O": -0.62}, "in_equilibrium_with": ["solid Y₂O₃ from the Materials Project", "solid Y₃Bi₅O₁₂ (structure by analogy)", "solid YBi₂O₄Cl from the Materials Project"]}, "capture_of_a_carrier": {"charge_before": -1, "captures": "hole", "zero_phonon_line_eV": 1.79, "relaxation_energy_eV": null, "mean_phonon_energy_meV": null, "huang_rhys_factor": null, "classical_barrier_to_nonradiative_capture_eV": null, "emission_peak_if_radiative_eV": null, "emission_width_at_300_K_eV": null}}, "structure": {"cell": {"a": 6.497, "b": 6.488, "c": 7.643, "alpha": 73.1, "beta": 89.69, "gamma": 81.3}, "sites": [["Y", "2i", 0.2651, 0.4768, 0.3869], ["Y", "2i", 0.271, 0.4629, 0.8827], ["Y", "2i", 0.462, 0.9944, 0.2516], ["Bi", "1a", 0, 0, 0], ["Bi", "1b", 0, 0, 0.5], ["O", "2i", 0.0672, 0.6517, 0.6206], ["O", "2i", 0.0741, 0.6708, 0.0366], ["O", "2i", 0.1209, 0.9013, 0.2754], ["O", "2i", 0.2964, 0.0712, 0.5145], ["O", "2i", 0.2996, 0.0759, 0.9517], ["O", "2i", 0.4436, 0.3515, 0.1671], ["O", "2i", 0.4545, 0.3624, 0.6555]], "relaxed_in": "r²SCAN", "starting_structure": "a guess, made by putting other elements into another crystal's structure, and relaxing or resizing it with learned potentials"}, "ground_state": {"method": "r²SCAN", "program": "our DFT code", "energy_above_hull_meV_per_atom": 0, "magnetic_order": "none"}, "notes_on_the_results": {"notes": ["Charges from +1 to −1 were calculated, in a supercell of 66 atoms whose images lie 9.9 Å apart. There, at one mean-value k-point, away from Γ, VASP relaxed 13 defect structures with PBEsol, and then, with r²SCAN, the best at each charge that the defect held. A relaxation stops, often at its first step in the second functional, once it is predicted to gain under 4 meV more in the first or 8 meV in the second, and that gain is counted. One that runs out of steps may have up to 50 meV left. The size correction (after Kumagai and Oba) uses a static permittivity of 15 to 21 by axis. Of three sites it is on the one that is lowest at a charge of +1, by 0.55 and 1.10 eV in PBEsol. Its other charges were started only there, and on another site its levels may differ. Of the seven sites that O has, only three were calculated.", "Aligned by the mean electrostatic potential, HSE06's valence-band top lies 0.74 eV below r²SCAN's, and its conduction-band bottom 0.25 eV above r²SCAN's, whose gap is 2.05 eV with the supercell's settings. These values leave out spin–orbit coupling, which widens the ground state's gap by 0.04 eV. Unless it is said below, a deep level stays put while those edges move, so its depth changes by that edge's shift.", "The formation energies and levels are from single points in our DFT code with r²SCAN, at the same k-point, on the structures that VASP relaxed: the perfect cell's and the defect's at charges of +1, 0 and −1. The elements' energies are our DFT code's too, as the chemical potentials are. The structures, the spins, the orbitals that decide which states count and the relaxation that follows a capture are VASP's. So are r²SCAN's own gap and band edges above, and the energy by which the perfect crystal traps a carrier, which therefore compares only roughly with the energies here.", "The level (+1/−1) takes more than one electron at once (negative U), and there the charge 0 lies 0.14 eV higher.", "At a charge of +1, it has 3 Y at 2.56 to 2.78 Å, 1 Bi at 2.60 Å and 4 O at 2.78 to 3.09 Å, where O had 1 Bi at 2.15 Å, 3 Y at 2.32 to 2.62 Å and 4 O at 2.72 to 3.07 Å. At a charge of −1, it has 3 Y at 2.55 to 2.84 Å, 1 Bi at 2.74 Å and 4 O at 2.79 to 3.04 Å, where O had 1 Bi at 2.15 Å, 3 Y at 2.32 to 2.62 Å and 4 O at 2.72 to 3.07 Å.", "By these energies the crystal can't form from O₂ at 1000 K and 1 bar (−1.10 eV for O), so the growth that needs the least of that gas is taken, whether or not it is the best.", "At a charge of −1 the defect can capture a hole from the valence-band top, which frees 1.79 eV. The energy that the atoms then give to phonons is uncertain, since before they move the captured carrier may lie partly in a band, so it isn't given, and nor is what follows from it. Any error in HSE06's gap passes into these energies. This capture is at the level (0/−1), 1.79 eV above the valence-band top and 1.26 eV below the conduction-band bottom. That isn't among the levels above, since the state at a charge of 0 misses being stable by 0.14 eV where it comes nearest. In that state, with one unpaired electron and 72% of the atoms' spin on four O and one Bi, it has 3 Y at 2.52 to 2.86 Å, 1 Bi at 2.75 Å and 4 O at 2.76 to 3.05 Å, where O had 1 Bi at 2.15 Å, 3 Y at 2.32 to 2.62 Å and 4 O at 2.72 to 3.07 Å, and one O atom has moved 1.1 Å towards the defect's site. The hole is taken from its band's edge, though by this method it first traps itself in this crystal, by 0.78 eV, which would lower the zero-phonon line by as much.", "The supercell's shape and volume were held, and the strain around this Cl reaches its images, so the formation energies may be too high or too low.", "The remaining notes are on the crystal's structure and ground state.", "Learned potentials relaxed some other structures of this formula and put them higher, and DFT didn't calculate them, so one may still be lower."]}, "run_times": {"this_property": ["Our DFT code, r²SCAN single point (22 atoms, 36 k-points): 11 s on 4 vCPUs (AMD EPYC).", "Our DFT code, HSE06 single point with band energies (22 atoms, 36 k-points, bands at 1 k-point): 3.3 min on 16 vCPUs (AMD EPYC).", "Our DFT code, r²SCAN single point with band energies (22 atoms, 75 k-points, bands at 4 k-points): 8 s on 16 vCPUs (AMD EPYC).", "Our DFT code, r²SCAN DFPT Γ-point phonons, permittivity and Born charges with their ground state (22 atoms, 60 k-points, further k-points of its own for the field's response): 93 s on 16 vCPUs (AMD EPYC).", "pydefect, finite-size charge corrections, 13 runs: 2 to 3 s each on 4 vCPUs, summing to 29 s.", "Our DFT code, r²SCAN single point, 4 runs (66 atoms, 1 k-point): from 39 s (charged cell) to 90 s (spin-polarised) on 4 vCPUs (Intel Xeon), summing to 3.5 min.", "Its runs, timed or not, include those on the perfect crystal, and any on an element, but not those behind its hull of competing phases."]}}